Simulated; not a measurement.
{"formula": "WCrCoIr", "space_group": "Pmmm", "property": "magnetic moments under pressure", "method": {"name": "r²SCAN, from cells of slightly less and more volume with the shape and atoms relaxed, at 0 K", "program": "dft", "known_error": "In our tests of r²SCAN on three strongly magnetic metals, the net moment's fall with pressure was within 12% of the measured one in two of them, but three times too small in YFe₂, and in 29 crystals whose d ln m/d ln V was 1 or more, another meta-GGA found no magnetic order in half, and typically differed by a factor of two in the rest."}, "notes": ["The values leave out spin–orbit coupling.", "The remaining notes are on the crystal's structure and ground state.", "r²SCAN puts the magnetic metals Cr, Fe and Co too low in energy beside many of their compounds, so one that has been made can seem unstable, most of all where that element is among its competing phases.", "r²SCAN can give a metal moments that are too large, or that the real one lacks, and can choose the wrong order."], "caution": "The crystal's structure or ground state is in some doubt; see the notes after the results.", "values": {"log_moment_slope_with_log_volume": 5.8, "hydrostatic_bulk_modulus_GPa": 217}, "structure": {"cell": {"a": 3.697, "b": 3.78, "c": 3.765}, "sites": [["W", "1a", 0, 0, 0], ["Cr", "1d", 0.5, 0, 0.5], ["Co", "1f", 0.5, 0.5, 0], ["Ir", "1g", 0, 0.5, 0.5]], "relaxed_in": "r²SCAN", "starting_structure": "a calculated one from the Alexandria database"}, "ground_state": {"method": "r²SCAN", "program": "dft", "energy_above_hull_meV_per_atom": 143, "magnetic_order": "ferrimagnetic", "kind_of_order_is_decided_in_this_method": false}, "notes_on_the_results": {"notes": ["With 2% less and more volume (steps of 0.02 in ln V), and the shape and atoms relaxed, in the same magnetic order, the pressure changes by +4.72 and −3.96 GPa, which is a bulk modulus of 217 GPa. Each 1% of volume changes a by 0.49%, b by 0.31% and c by 0.20%.", "The integral of the spin density's size, which is 0.91 μB per atom, changes by −11.29% when squeezed and by +11.91% when stretched, so d ln m/d ln V is 5.80. The net moment changes by +0.020 and −0.044 μB per formula unit.", "The remaining notes are on the crystal's structure and ground state.", "The magnetic order is undecided, since the lowest states are too close to rank with confidence."]}, "run_times": {"this_property": ["r²SCAN relaxation in a fixed cell, 8 runs (4 atoms, 4,056 k-points, spin-polarised, 1 step): 23 to 45 s each on 16 vCPUs (Intel Xeon), summing to 4.2 min."]}}